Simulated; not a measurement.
{"formula": "Cs3DyY2Se6", "space_group": "C2/m", "property": "relaxed structure and formation energy", "method": {"name": "r²SCAN+rVV10", "program": "our DFT code"}, "notes": ["A learned potential took the relaxation's first steps, and DFT finished it. No distortion of lower symmetry was looked for, except any that an order of spins or orbitals brings, so the crystal may be unstable against one.", "The hull is built from a list of measured and predicted phases of these elements, in the same method. Most of those were relaxed by a learned potential and then loosely by DFT, which in a few left the potential's cell as it was.", "A label such as Cs1 counts that element's sites, in the structure's order.", "The formation energy is relative to bcc Cs, hcp Dy (taken without spin, though weak 5d moments would lower that metal by about 20 meV per atom in r²SCAN with 4f frozen), hcp Y (ferromagnetic in r²SCAN+rVV10, unlike the real metal; the moments lower that metal by about 40 meV per Y atom) and trigonal Se.", "Our list of phases has no other structure of this formula, so none was compared.", "Dy is calculated as trivalent, with its 4f electrons held in the core, so their moment and levels are left out. Its PAW file is pslibrary's, regenerated with an added f projector that was set by agreement with VASP.", "Holding 4f in the core leaves false steps in formation energy from one lanthanide to the next. The energy above the hull mostly cancels these steps. A frozen 4f shell overstates the lanthanides' contraction. In our r²SCAN tests against measured cells, insulators' volumes were typically 2% too large with Pr or Nd and 1 to 2% too small with Dy to Tm, against 0.5% too large with Y, La or Lu.", "The gap in r²SCAN+rVV10 is usually too narrow, but the 4f levels that are left out, above all Pr's and Tb's, can really lie inside a wide gap, and make the real one narrower still."], "values": {"formation_energy_eV_per_atom": -2.044, "energy_above_hull_meV_per_atom": 1, "band_gap_eV": 2.12, "gap_is_direct": false, "least_direct_gap_eV": 2.54, "density_g_per_cm3": 5.26, "volume_Å3_per_atom": 31.91, "magnetic_order_without_4f_moments": "none", "dimensions_of_bonding": 3, "is_polar": false, "nearest_neighbours_Å": {"Dy–Se": 2.88, "Y–Se": 2.89, "Cs–Se": 3.56}, "neighbours": {"Cs1": "6 Se at 3.56 Å", "Cs2": "6 Se (4 at 3.56 and 2 at 3.57 Å)", "Dy": "6 Se at 2.88 Å [DySe₆ octahedron, angles 86 to 94°]", "Y": "6 Se at 2.89 Å [YSe₆ octahedron, angles 86 to 94°]", "Se1": "1 Dy at 2.88 Å, 2 Y at 2.89 Å and 3 Cs at 3.56 Å", "Se2": "1 Dy at 2.88 Å, 2 Y at 2.89 Å and 3 Cs (2 at 3.56 and 1 at 3.57 Å)"}, "lowest_mixture_of_other_formulas": [{"formula": "CsYSe2", "space_group": "R-3m", "share_of_atoms": 0.667, "formation_energy_eV_per_atom": -2.045, "structure_is_by_analogy": true}, {"formula": "CsDySe2", "space_group": "P6_3/mmc", "share_of_atoms": 0.333, "formation_energy_eV_per_atom": -2.046, "structure_is_by_analogy": true}], "energy_above_that_mixture_meV_per_atom": 1}, "structure": {"cell": {"a": 7.291, "b": 12.635, "c": 8.66, "beta": 106.29}, "sites": [["Cs", "2a", 0, 0, 0], ["Cs", "4g", 0, 0.3333, 0], ["Dy", "2d", 0, 0.5, 0.5], ["Y", "4h", 0, 0.1666, 0.5], ["Se", "4i", 0.2296, 0, 0.687], ["Se", "8j", 0.2285, 0.3337, 0.6868]], "relaxed_in": "r²SCAN+rVV10", "before_relaxation": {"source": "a calculated one from the Alexandria database", "space_group": "C2/m", "cell": {"a": 7.394, "b": 12.806, "c": 8.728, "beta": 106.4}, "sites": [["Cs", "2a", 0, 0, 0], ["Cs", "4g", 0, 0.3331, 0], ["Dy", "2d", 0, 0.5, 0.5], ["Y", "4h", 0, 0.1666, 0.5], ["Se", "4i", 0.2291, 0, 0.6859], ["Se", "8j", 0.2283, 0.3336, 0.6857]]}}, "notes_on_the_results": {"notes": ["Through its 6 Se, Dy shares edges with 6 Y. Through its 6 Se, Y shares edges with 3 Dy and 3 Y. That count leaves out Cs.", "No moments survive from a start with parallel spins.", "The band gap is indirect, from Γ to the zone-boundary point k = (0, 1, 0). The least direct gap lies at a point near k = (0.51, 0.3, −0.45). Here k is in the reciprocal axes of the conventional cell."], "on_the_method": {"known_error": "On compounds with a large volume per atom in our tests, it missed measured formation enthalpies by 0.06 eV per atom and volumes by 1.7% on average. Its competing phases and elements may have used any of our builds. Put on one zero, their energies agreed within 0.13 meV per atom in nine of ten, but about one magnetic run in fifty ended in another state."}}, "run_times": {"relaxation_and_ground_state": ["The learned potential PET-OMat, first guess at the structure, which DFT may not use (12 atoms): 13 s on 4 vCPUs (AMD EPYC).", "Our DFT code, r²SCAN+rVV10 single point (12 atoms, 24 k-points, spin-polarised): 34 s on 4 vCPUs (Intel Xeon).", "Our DFT code, r²SCAN+rVV10 single point (12 atoms, 100 k-points): 12 s on 16 vCPUs (Intel Xeon).", "Our DFT code, r²SCAN+rVV10 relaxation (12 atoms, 24 k-points, 4 steps): 11 s on 16 vCPUs (Intel Xeon).", "Our DFT code, r²SCAN+rVV10 single point with band energies, 3 runs (12 atoms, 30 k-points): from 9 s (bands at 77 k-points) to 24 s (bands at 68 k-points) on 16 vCPUs, summing to 49 s.", "Together these used 22 vCPU-minutes."]}}